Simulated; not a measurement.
{"formula": "Cs3Bi5Cu2S10", "space_group": "Pnnm", "property": "Bader charges", "method": {"name": "r²SCAN+rVV10, with Bader's analysis of the density", "program": "our DFT code", "known_error": "In our tests on over 100 crystals, our DFT code's and VASP's mean charges of an element differed by 0.01 e in the median, and by about 0.3 e at most, in perchlorates, where our DFT code's match a calculation with all the electrons."}, "notes": ["A Bader charge is not an oxidation state: in a salt it's usually smaller, and in an alloy it also counts how the atoms share the space.", "Our own script averages the atoms' charges, and gives any maximum of the density on a bond between two like atoms of a non-metal or metalloid to those atoms.", "The values leave out spin–orbit coupling.", "The remaining notes are on the crystal's structure and ground state.", "The ground state's band edges weren't searched for again with spin–orbit coupling, so its gap with that may be too wide. The ground state's two gaps alone don't show whether spin–orbit coupling has inverted the bands.", "r²SCAN+rVV10 puts Cu's and Ag's filled d levels too high, so such a compound's gap is typically 0.6 to 1.1 eV too narrow, and can close.", "With spin–orbit coupling a gap in r²SCAN+rVV10 is usually too narrow, unless the bands are inverted, so it needn't be nearer the real one than the gap without."], "structure": {"cell": {"a": 15.06, "b": 17.892, "c": 4.058}, "sites": [["Cs", "2a", 0, 0, 0], ["Cs", "4g", 0.4766, 0.2534, 0], ["Bi", "2c", 0, 0.5, 0], ["Bi", "4g", 0.2559, 0.608, 0], ["Bi", "4g", 0.2886, 0.9099, 0], ["Cu", "4g", 0.2192, 0.2608, 0], ["S", "4g", 0.0961, 0.3646, 0], ["S", "4g", 0.1374, 0.1513, 0], ["S", "4g", 0.2073, 0.7779, 0], ["S", "4g", 0.3216, 0.4714, 0], ["S", "4g", 0.3852, 0.0579, 0]], "relaxed_in": "r²SCAN+rVV10", "starting_structure": "a measured one from the Crystallography Open Database"}, "values": {"mean_charges_e": {"Cs": 0.81, "Bi": 1.35, "Cu": 0.46, "S": -1.01}, "mean_basin_volumes_Å3": {"Cs": 37.3, "Bi": 22.3, "Cu": 14.5, "S": 29.4}}, "ground_state": {"method": "r²SCAN+rVV10", "program": "our DFT code", "energy_above_hull_meV_per_atom": 2, "magnetic_order": "none"}, "run_times": {"this_property": ["Our DFT code, r²SCAN+rVV10 single point with Bader charges (40 atoms, 40 k-points): 65 s on 16 vCPUs (AMD EPYC)."]}}